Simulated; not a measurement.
{"formula": "WMo2Se2S4", "space_group": "P3m1", "property": "Bader charges", "method": {"name": "r²SCAN+rVV10, with Bader's analysis of the density", "program": "our DFT code", "known_error": "In our tests on over 100 crystals, our DFT code's and VASP's mean charges of an element differed by 0.01 e in the median, and by about 0.3 e at most, in perchlorates, where our DFT code's match a calculation with all the electrons."}, "notes": ["Sites are numbered by element in the order of the structure's list, and are given only where an element's atoms differ by 0.05 e or more.", "A Bader charge is not an oxidation state: in a salt it's usually smaller, and in an alloy it also counts how the atoms share the space.", "Our own script averages the atoms' charges, and gives any maximum of the density on a bond between two like atoms of a non-metal or metalloid to those atoms.", "The values leave out spin–orbit coupling."], "caution": "The crystal's structure or ground state is in some doubt; see the notes after the results.", "values": {"mean_charges_e": {"W": 1.47, "Mo": 1.18, "Se": -0.5, "S": -0.7}, "charges_of_unlike_sites_e": {"Mo1": 1.33, "Mo2": 1.02, "S1": -0.74, "S2": -0.66, "S3": -0.67, "S4": -0.74}, "mean_basin_volumes_Å3": {"W": 12.9, "Mo": 13.0, "Se": 23.0, "S": 22.6}}, "structure": {"cell": {"a": 3.212, "c": 19.619}, "sites": [["W", "1a", 0, 0, 0], ["Mo", "1a", 0, 0, 0.3461], ["Mo", "1b", "1/3", "2/3", 0.6725], ["Se", "1a", 0, 0, 0.5864], ["Se", "1a", 0, 0, 0.7587], ["S", "1b", "1/3", "2/3", 0.0789], ["S", "1b", "1/3", "2/3", 0.2674], ["S", "1b", "1/3", "2/3", 0.4248], ["S", "1b", "1/3", "2/3", 0.921]], "relaxed_in": "r²SCAN+rVV10", "starting_structure": "a calculated one from the Alexandria database"}, "ground_state": {"method": "r²SCAN+rVV10", "program": "our DFT code", "energy_above_hull_meV_per_atom": 20, "magnetic_order": "none"}, "notes_on_the_results": {"notes": ["The remaining notes are on the crystal's structure and ground state.", "At its size, the gap in r²SCAN+rVV10 is typically 20 to 40% too narrow, by our tests, and can be under half the real one."]}, "run_times": {"this_property": ["Our DFT code, r²SCAN+rVV10 single point with Bader charges (9 atoms, 288 k-points): 31 s on 4 vCPUs (AMD EPYC)."]}}